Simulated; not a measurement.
{"film": "amorphous Na₂Si₂O₅", "guest": "Pb", "method": "Plane-wave PAW DFT in our DFT code, at Γ, in fixed periodic cells with one added atom of the guest. Many starts were proposed by a learned potential, and r²SCAN found every structure here, with a cutoff of 330 eV, coarse grids and a held total spin. Energies are single points at those structures, with a free spin and the program's search for lower electronic states, in r²SCAN, r²SCAN+rVV10 and PBEsol at 570 eV, and in HSE06 and DD-PBE0 at 510 eV. (The cutoffs are smooth, and the program's warnings quote their upper ends, 10% higher.) Another method may prefer another site, spin or path than r²SCAN's. DD-PBE0 is PBE0 with 1/ε∞ of exact exchange, here 0.44. A full shell with a wide gap was tested for a magnetic state only in r²SCAN. There is no spin–orbit coupling, and no thermal or zero-point term. A cell's highest filled and lowest empty Kohn–Sham levels are given where they lie at the guest, shifted for its images, which can put them outside the gap.", "cells": "The film is modelled by 6 periodic cells, with no surface, which were chosen from 8 for a low energy, a wide gap and few dangling bonds. First the learned potential PET-MAD-S 1.6 quenched them from the melt at a median rate of about 70 K/ps, with springs to keep hot anions from pairing. r²SCAN, in an earlier build of our DFT code, then aged each by keeping whichever of over 100 local disturbances lowered it, and r²SCAN+rVV10 relaxed it to zero stress. This record uses 2 of them.", "check_against_measurements": "We found no measured energy of solution or charge level to check these against. Ten ions' bonds in silica, two silicate glasses and As₂Se₃ were a mean of 3.7% from those in X-ray absorption, and mostly too long, which missed our mark of 3%. The measured ions have compensating charges nearby, which these lack, and six are in a glass of another composition.", "known_errors": "Cells scatter by a median 0.14 eV, and in 10 trials another seed's first search moved the stablest energy by a mean of 0.15 eV (each about 6% of a typical one), and at worst by 0.65 eV. In cells four times as large, 9 energies at charge +1 moved by a mean of 0.02 eV (about 1%), 16 at +2 by 0.10 eV (2%), and 10 at higher charges by 0.25 eV (5%), and at worst by 0.53 eV. About a tenth of charged sites have a potential that is centred away from the guest, and can be further off. VASP's r²SCAN, at the same structures, differed from 21 energies of solution by a mean of 0.04 eV (1.5%). A search twice as hard found a site over 0.1 eV lower for 16 of 81 charges, and ended that much higher for 3. Real films have rarer and deeper sites, and other defects, than a few small cells do, and their density may differ.", "film_alone": {"atoms_in_a_cell": {"Na": 24, "O": 60, "Si": 24}, "density_g_per_cm3": 2.49, "r²SCAN_permittivity_at_Γ_as_a_median_of_three_cells": {"static": 5.92, "optical": 2.27}, "gap_at_Γ_eV": {"r²SCAN": 4.28, "r²SCAN+rVV10": 4.16, "PBEsol": 3.69, "HSE06": 5.36, "DD-PBE0": 8.0}}, "definitions": "An energy of solution is that of moving one atom from its own crystal (fcc Pb, relaxed in each semilocal method on a dense mesh), or from the vacuum, to the lowest site found in a cell. Any electrons go to or from the middle of that method's gap. A real contact sets another Fermi level, and each eV higher adds the charge × 1 eV, so a negative energy needn't mean that the metal dissolves. A charge is the whole cell's, and needn't be the guest's oxidation state. Its images are corrected by Kumagai and Oba's scheme. Charges from 0 to +3 were tried. A learned potential relaxed over 100 starts in a cell, in its voids and its bonds, and at each charge r²SCAN relaxed the lowest few and some others. In cell 1 r²SCAN also started from low sites found there for Pt, Ag and Au. In cell 2 r²SCAN also started from low sites found there for Mn, Ti and In. The guest replaces no atom, so a slow reaction with the film could end lower. A charge has values only if r²SCAN leaves no loose electron, hole or spin in the film in at least half of the cells, though the film's own bonds may take up or give a pair of electrons. A level under 0 or over the gap lies in a band. Two of the film's atoms count as bonded up to 0.33 Å over their covalent radii's sum, unless both are Si, Ge, B or P and they share two or more N, O or C neighbours. A bond is listed as broken or made only if their distance also changes by over 0.5 Å, and a metal's contacts with metals, Si or Ge aren't listed.", "stablest_charge_at_mid-gap": {"r²SCAN": "+2", "r²SCAN+rVV10": "+2", "PBEsol": "+2", "HSE06": "+2", "DD-PBE0": "+2"}, "its_mean_energy_of_solution_eV": {"from_its_crystal": {"r²SCAN": 0.27, "r²SCAN+rVV10": 0.04, "PBEsol": 0.41}, "from_the_free_atom": {"r²SCAN": -2.55, "r²SCAN+rVV10": -3.06, "PBEsol": -2.93, "HSE06": -2.84, "DD-PBE0": -3.49}}, "references'_moments_μB": {"the_free_atom": 2.0}, "mean_charge_levels_over_the_valence_edge_eV": {"r²SCAN": {"+3/+2": -0.97, "+2/+1": 2.99, "+1/0": 3.28}, "r²SCAN+rVV10": {"+3/+2": -0.97, "+2/+1": 2.96, "+1/0": 3.26}, "PBEsol": {"+3/+2": -0.97, "+2/+1": 2.8, "+1/0": 2.93}, "HSE06": {"+3/+2": -0.25, "+2/+1": 3.88, "+1/0": 4.15}, "DD-PBE0": {"+3/+2": 1.12, "+2/+1": 5.49, "+1/0": 5.8}}, "methods_agree_on": {"the_stablest_charge": true, "the_sign_from_its_crystal": true, "the_sign_from_the_free_atom": true}, "by_charge": {"0": {"mean_from_its_crystal_eV": {"r²SCAN": 2.25, "r²SCAN+rVV10": 2.09, "PBEsol": 2.45}, "mean_from_the_free_atom_eV": {"r²SCAN": -0.56, "r²SCAN+rVV10": -1.01, "PBEsol": -0.89, "HSE06": -0.18, "DD-PBE0": -0.19}, "r²SCAN_lowest_sites": {"cell 1": {"from_its_crystal_eV": 2.29, "film's_bonds_changed": {"broken": {"Na–O": 17, "Si–O": 1}, "made": {"Na–O": 15, "Si–O": 1}}, "neighbours_Å": "O 2.27, O 2.27, Si 2.77, Na 3.34", "guest's_Bader_charge_e": 0.71, "cell's_moment_μB": 0, "highest_filled_level": {"over_the_film's_valence_edge_eV": 1.69, "share_on_the_guest": 0.32}, "atoms_within_3.6_Å_of_the_guest_xyz": "O 1.84 -0.18 1.33; O -1.27 -1.13 1.51; Si 0.38 -2.59 -0.92; O 1.07 0.68 -2.46; Na 1.34 2.01 1.98; Si -0.51 -2.47 1.90; O 0.92 -1.98 -2.46; Si 1.54 -0.62 2.90; Na -2.93 1.15 -1.14; Si -0.09 1.73 -2.91; O -1.54 1.18 -2.81; O -0.16 -3.40 0.63; Na -3.06 -1.76 0.25; Na -1.67 0.51 3.09; Si 1.75 -0.70 -3.03"}, "cell 2": {"from_its_crystal_eV": 2.22, "film's_bonds_changed": {"broken": {"Na–O": 2}, "made": {"Na–O": 3}}, "neighbours_Å": "O 2.52, Na 3.12, Na 3.12", "guest's_Bader_charge_e": 0.09, "cell's_moment_μB": 2.0, "guest's_Hirshfeld_moment_μB": 1.26, "highest_filled_level": {"over_the_film's_valence_edge_eV": 2.96, "share_on_the_guest": 0.57}, "lowest_empty_level": {"over_the_film's_valence_edge_eV": 4.28, "share_on_the_guest": 0.46}, "atoms_within_3.6_Å_of_the_guest_xyz": "O -1.04 0.90 2.11; O 1.82 -0.06 -2.17; Na -1.51 -0.47 -2.69; Na 2.29 1.79 -1.16; Na -0.39 2.95 1.32; Na 0.85 -0.30 3.14; O 3.06 -0.49 1.14; O -1.14 1.74 -2.68; O -2.96 -0.89 1.48; Si -2.14 -0.10 2.69; O -0.77 -3.42 0.17"}}}, "+1": {"mean_from_its_crystal_eV": {"r²SCAN": 1.11, "r²SCAN+rVV10": 0.92, "PBEsol": 1.37}, "mean_from_the_free_atom_eV": {"r²SCAN": -1.7, "r²SCAN+rVV10": -2.18, "PBEsol": -1.98, "HSE06": -1.65, "DD-PBE0": -1.99}, "r²SCAN_lowest_sites": {"cell 1": {"from_its_crystal_eV": 1.11, "charge_correction_in_that_eV": 0.09, "film's_bonds_changed": {"broken": {"Na–O": 26, "Si–O": 1}, "made": {"Na–O": 22, "Si–O": 1}}, "neighbours_Å": "O 2.27, O 2.41, Na 3.10, Na 3.39, Na 3.62", "guest's_Bader_charge_e": 0.71, "cell's_moment_μB": 1.0, "guest's_Hirshfeld_moment_μB": 0.55, "highest_filled_level": {"over_the_film's_valence_edge_eV": 2.89, "share_on_the_guest": 0.47}, "atoms_within_3.6_Å_of_the_guest_xyz": "O 0.52 -0.66 2.10; O -0.83 -2.26 -0.08; O 1.25 2.41 -0.48; O 2.68 -1.15 0.62; Na -1.59 -0.55 2.54; Na 2.96 0.72 -0.61; Si 1.84 -1.59 1.93; O 1.32 -0.06 -3.10; Na -2.76 -0.11 -1.96; O -0.24 1.97 -2.75; O 1.09 -2.45 -2.18; Si -0.10 -3.44 0.68; O -3.39 -0.87 0.38; Si 0.71 2.93 -1.85"}, "cell 2": {"from_its_crystal_eV": 1.11, "charge_correction_in_that_eV": 0.22, "film's_bonds_changed": {"broken": {"Na–O": 2}, "made": {"Na–O": 2}}, "neighbours_Å": "O 2.40, O 2.50, O 2.63", "guest's_Bader_charge_e": 0.75, "cell's_moment_μB": 1.0, "guest's_Hirshfeld_moment_μB": 0.65, "highest_filled_level": {"over_the_film's_valence_edge_eV": 1.59, "share_on_the_guest": 0.57}, "lowest_empty_level": {"over_the_film's_valence_edge_eV": 3.19, "share_on_the_guest": 0.52}, "atoms_within_3.6_Å_of_the_guest_xyz": "O -1.13 1.21 -1.74; O 1.81 -0.35 -1.68; O -0.98 0.54 2.38; Na 2.57 1.43 -0.71; Na -1.68 -0.95 -2.37; Na -0.36 2.68 1.85; O 2.98 -0.83 1.63"}}}, "+2": {"mean_from_its_crystal_eV": {"r²SCAN": 0.27, "r²SCAN+rVV10": 0.04, "PBEsol": 0.41}, "mean_from_the_free_atom_eV": {"r²SCAN": -2.55, "r²SCAN+rVV10": -3.06, "PBEsol": -2.93, "HSE06": -2.84, "DD-PBE0": -3.49}, "r²SCAN_lowest_sites": {"cell 1": {"from_its_crystal_eV": 0.0, "charge_correction_in_that_eV": 0.72, "film's_bonds_changed": {"broken": {"Na–O": 28, "Si–O": 1}, "made": {"Na–O": 25, "Si–O": 1}}, "neighbours_Å": "O 2.24, O 2.30, O 2.38", "guest's_Bader_charge_e": 1.36, "cell's_moment_μB": 0, "atoms_within_3.6_Å_of_the_guest_xyz": "O 0.47 -0.86 2.01; O -0.62 -2.12 -0.63; O 2.18 -0.94 0.05; Si 1.79 -1.66 1.49; O 1.15 2.46 -1.19; Na 2.87 0.87 -1.39; O -3.27 -0.68 -0.37; Si -0.02 -3.41 0.06; O 2.51 1.81 1.57; O 0.30 2.00 2.89"}, "cell 2": {"from_its_crystal_eV": 0.54, "charge_correction_in_that_eV": 0.97, "film's_bonds_changed": {"broken": {"Na–O": 8}, "made": {"Na–O": 8}}, "neighbours_Å": "O 2.15, O 2.20, O 2.38, Na 3.18", "guest's_Bader_charge_e": 1.35, "cell's_moment_μB": 0, "atoms_within_3.6_Å_of_the_guest_xyz": "O 0.67 -1.48 -1.40; O 0.72 1.82 -1.00; O 2.06 0.18 1.18; O -2.60 -0.24 -1.29; Na -1.93 1.28 2.17; Si 2.06 -0.84 2.39; Si 2.30 2.06 -1.27; O 1.53 -2.30 1.93; Na -3.00 -1.52 0.57; Si 0.39 -1.84 -2.94; O 2.99 0.62 -1.75; Na 1.76 2.66 1.65"}}}, "+3": {"mean_from_its_crystal_eV": {"r²SCAN": 3.38, "r²SCAN+rVV10": 3.08, "PBEsol": 3.22}, "mean_from_the_free_atom_eV": {"r²SCAN": 0.57, "r²SCAN+rVV10": -0.02, "PBEsol": -0.12, "HSE06": 0.09, "DD-PBE0": -0.61}, "r²SCAN_lowest_sites": {"cell 1": {"from_its_crystal_eV": 3.28, "charge_correction_in_that_eV": 2.13, "film's_bonds_changed": {"broken": {"Na–O": 19, "Si–O": 1}, "made": {"Na–O": 20, "Si–O": 1}}, "neighbours_Å": "O 2.19, O 2.28, O 2.34, O 2.38, O 2.49, Na 3.16", "guest's_Bader_charge_e": 1.69, "cell's_moment_μB": 1.0, "guest's_Hirshfeld_moment_μB": 0.27, "highest_filled_level": {"over_the_film's_valence_edge_eV": -1.36, "share_on_the_guest": 0.25}, "lowest_empty_level": {"over_the_film's_valence_edge_eV": -0.7, "share_on_the_guest": 0.28}, "atoms_within_3.6_Å_of_the_guest_xyz": "O -0.35 1.95 -0.93; O 2.14 0.37 -0.68; O -2.15 -0.16 -0.90; O -0.17 -2.35 -0.33; O -1.78 0.36 1.70; Si -2.88 0.26 0.48; Na 0.34 0.30 3.13; O 2.22 -0.61 2.24; Si 2.54 1.82 -1.29; Si 0.03 2.37 -2.44; Si -0.09 -3.39 0.90; O 0.53 -2.69 2.25; Na 1.40 -2.72 -1.89"}, "cell 2": {"from_its_crystal_eV": 3.48, "charge_correction_in_that_eV": 2.0, "film's_bonds_changed": {"broken": {"Na–O": 33, "Si–O": 1}, "made": {"Na–O": 35, "Si–O": 1}}, "neighbours_Å": "O 2.21, O 2.25, O 2.27, O 2.28, O 2.42", "guest's_Bader_charge_e": 1.72, "cell's_moment_μB": 1.0, "guest's_Hirshfeld_moment_μB": 0.28, "highest_filled_level": {"over_the_film's_valence_edge_eV": -1.15, "share_on_the_guest": 0.29}, "lowest_empty_level": {"over_the_film's_valence_edge_eV": -0.42, "share_on_the_guest": 0.29}, "atoms_within_3.6_Å_of_the_guest_xyz": "O 0.54 2.02 0.73; O -2.24 0.19 -0.13; O 1.65 -0.95 1.23; O 0.49 0.12 -2.23; O -0.35 -2.09 -1.16; Si 0.11 -1.44 -2.56; Na -2.26 -2.29 0.20; Si 1.69 2.85 -0.06; Si 1.48 -1.63 2.67; Na 1.98 -2.76 -0.64; Na -2.54 0.53 2.31; Na -0.77 2.04 -2.82"}}}}, "doubts": ["Some of these results are doubtful; see the notes after them."], "notes_on_the_results": {"doubts": ["At charge +3 in cell 1, the charge may only just stay at the guest, as it didn't in the search's first look, which can have been at another site.", "At charge +3 in cell 2, the program questions the state or energy in r²SCAN, r²SCAN+rVV10, PBEsol, HSE06 and DD-PBE0 (unconfirmed_state)."]}, "run_times": ["the guest's starting places, by geometry alone, 2 runs: 7 to 9 s each on 4 vCPUs (AMD EPYC 9755).", "relaxations with a learned potential, and not DFT, 16 runs (109 atoms): 4 to 40 s each on one shared H100.", "relaxations at each charge, in r²SCAN at the searches' cutoff, in our DFT code, 2 runs (109 atoms): 92 to 107 s each on one H100.", "relaxations at each charge, in r²SCAN at the searches' cutoff, in our DFT code, 9 runs (109 atoms): 177 to 755 s each on 4 vCPUs (AMD EPYC 9755).", "relaxations of the film with the guest taken out, in r²SCAN at the searches' cutoff, in our DFT code, 5 runs (108 atoms): 250 to 623 s each on 4 vCPUs (AMD EPYC 9755).", "single points in r²SCAN, with the search for lower states, in our DFT code, 5 runs (108 atoms): 61 to 223 s each on 8 vCPUs (AMD EPYC 9755).", "single points in r²SCAN, then r²SCAN+rVV10, then PBEsol, with the search for lower states, in our DFT code, 10 runs (108 to 109 atoms): 43 to 715 s each on 8 vCPUs (AMD EPYC, AMD EPYC 9755).", "single points in HSE06, then DD-PBE0, with the search for lower states, in our DFT code, 2 runs (108 atoms): 13 to 14 s each on one H200.", "single points in HSE06, then DD-PBE0, with the search for lower states, in our DFT code, 8 runs (109 atoms): 16 to 44 s each on one H100.", "the free atom in r²SCAN, in our DFT code (1 atoms): 520 s on 8 vCPUs (AMD EPYC).", "the free atom in r²SCAN+rVV10, in our DFT code (1 atoms): 533 s on 8 vCPUs (AMD EPYC).", "the free atom in PBEsol, in our DFT code (1 atoms): 472 s on 8 vCPUs (AMD EPYC).", "the free atom in HSE06, in our DFT code (1 atoms): 110 s on 8 vCPUs (AMD EPYC).", "the free atom in DD-PBE0, in our DFT code (1 atoms): 86 s on 8 vCPUs (AMD EPYC).", "the guest's own crystal, relaxed in r²SCAN, in our DFT code (1 atoms): 16 s on 8 vCPUs (AMD EPYC).", "the guest's own crystal, relaxed in r²SCAN+rVV10, in our DFT code (1 atoms): 16 s on 8 vCPUs (AMD EPYC).", "the guest's own crystal, relaxed in PBEsol, in our DFT code (1 atoms): 12 s on 8 vCPUs (AMD EPYC)."]}